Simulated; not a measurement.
{"formula": "Sc4Mn2Cu3C3", "space_group": "C2/c", "property": "magnetic ground state among collinear orders", "method": {"name": "r²SCAN", "program": "dft", "known_error": "On metals of V to Ni other than oxides and halides in our tests, it told rightly whether a magnet has a net moment or is an antiferromagnet in 82 of 96, made strong magnets' net moments 14% too large on average, and gave moments to 13 of 22 that have no magnetic order. Its competing phases and elements may have used any of our builds. Put on one zero, their energies agreed within 0.13 meV per atom in nine of ten, but about one magnetic run in fifty ended in another state."}, "notes": ["The moments are spins alone, and a site's is that within a sphere whose radius is about 0.4 of its atom's shortest bond.", "Plain r²SCAN's moments in the antiferromagnetic metals that we tested were about right where the measured ones are large, but 1 to 2 μB too high where those are about 2 μB or less. Plain r²SCAN also gives moments, small or large, to many metals that have no magnetic order."], "caution": "Some of these results are doubtful; see the notes after them.", "structure": {"cell": {"a": 9.542, "b": 5.516, "c": 13.211, "beta": 104.72}, "sites": [["Sc", "8f", 0.1193, 0.0737, 0.1017], ["Sc", "8f", 0.2094, 0.088, 0.3983], ["Mn", "8f", 0.0646, 0.4112, 0.9308], ["Cu", "4e", 0, 0.8344, 0.25], ["Cu", "8f", 0.1261, 0.4575, 0.2482], ["C", "4c", 0.25, 0.25, 0], ["C", "8f", 0.0793, 0.2615, 0.4998]], "relaxed_in": "r²SCAN", "starting_structure": "a calculated one from the Open Quantum Materials Database"}, "values": {"magnetic_order": "antiferromagnetic", "kind_of_order_is_decided_in_this_method": true, "net_moment_μB_per_formula_unit": 0.0, "site_moments_μB": {"Mn": [2.65, -2.65]}, "list_of_orders": [{"order": "the ground state's order (spins opposed in all of the Mn–Mn pairs at 2.65 Å, all at 3.91 Å and all at 4.61 Å)", "energy_meV_per_magnetic_atom": -166}, {"order": "spins opposed in none of the Mn–Mn pairs at 2.65 Å, all at 3.91 Å and all at 4.61 Å", "energy_meV_per_magnetic_atom": -136}, {"order": "spins opposed in all of the Mn–Mn pairs at 2.65 Å, none at 3.91 Å and all at 4.61 Å", "energy_meV_per_magnetic_atom": -131}, {"order": "spins opposed in all of the Mn–Mn pairs at 2.65 Å, all at 3.91 Å and none at 4.61 Å", "energy_meV_per_magnetic_atom": -128}, {"order": "parallel spins", "energy_meV_per_magnetic_atom": 0}]}, "ground_state": {"method": "r²SCAN", "program": "dft", "energy_above_hull_meV_per_atom": 125}, "notes_on_the_results": {"notes": ["By their coarse meshes of k-points, the list's energies can be several meV off.", "Spins are opposed in all of the Mn–Mn pairs at 2.64 Å. The spins form alternating (1 0 −1) layers, 2.0 to 2.3 Å apart.", "This is the lowest state found from 18 collinear starts. The list's distances and energies, per Mn, are from rougher runs with fewer k-points, on the structure relaxed from parallel spins. With the two compared states relaxed and with the full k-points, this state lies 209 meV per Mn below parallel spins. The list leaves out further states, from −116 up."]}}